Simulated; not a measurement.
{"formula": "TmWO4Br", "space_group": "P-1", "property": "electronic permittivity and Born charges", "method": {"name": "HSE06 perturbation theory, with the ions held, on the structure from r²SCAN", "program": "our DFT code", "known_error": "In our tests of HSE06 on 19 crystals without moments, the electronic permittivity was typically 2% from the measured one, and at worst 35% too low, but no tested crystal had 4f in the core."}, "notes": ["The indices and the reflectance, at normal incidence, hold well below the gap and above the vibrations, and the polarisability is by Clausius and Mossotti's relation. A single permittivity is a mean over directions, and the single index and the reflectance follow from the mean electronic permittivity. The principal indices are listed lowest first, and the birefringence is their spread.", "Tensors have x along a and y in the plane of a and b, and a Born tensor is that of the atom at its site's listed position, with a row for each direction of the field. An element's sites are numbered in the structure's order.", "The structure's stability wasn't tested in HSE06.", "The values leave out spin–orbit coupling.", "The remaining notes are on the crystal's structure and ground state.", "Tm is calculated as trivalent, with its 4f electrons held in the core, so their moment and levels are left out. Its PAW file is pslibrary's, regenerated with an added f projector that was set by agreement with VASP.", "Tm's empty 4f level may really lie below the conduction band, and narrow the gap.", "The gap in r²SCAN is usually too narrow, unless a real 4f level lies inside it.", "The ground state's values with spin–orbit coupling are our DFT code's without it, plus the changes that VASP finds in r²SCAN, since our DFT code can't add it with our PAW files that hold 4f electrons in the core."], "caution": "Some of these results are doubtful; see the notes after them.", "structure": {"cell": {"a": 6.906, "b": 7.16, "c": 10.757, "alpha": 102.12, "beta": 108.46, "gamma": 95.4}, "sites": [["Tm", "2i", 0.1238, 0.3341, 0.2353], ["Tm", "2i", 0.1701, 0.0971, 0.7315], ["W", "2i", 0.2233, 0.817, 0.1331], ["W", "2i", 0.2675, 0.5831, 0.6254], ["O", "2i", 0.09, 0.0092, 0.1869], ["O", "2i", 0.1535, 0.6241, 0.1986], ["O", "2i", 0.1487, 0.7373, 0.9557], ["O", "2i", 0.1579, 0.7776, 0.7049], ["O", "2i", 0.1599, 0.4992, 0.4456], ["O", "2i", 0.23, 0.3882, 0.697], ["O", "2i", 0.464, 0.3479, 0.333], ["O", "2i", 0.506, 0.1064, 0.7967], ["Br", "2i", 0.2348, 0.9844, 0.4788], ["Br", "2i", 0.313, 0.2759, 0.016]], "relaxed_in": "r²SCAN", "starting_structure": "a calculated one from the Materials Project"}, "values": {"electronic_permittivity": 3.5, "refractive_index": 1.87, "principal_refractive_indices": [1.832, 1.871, 1.912], "birefringence": 0.08, "reflectance_below_the_gap": 0.092, "electronic_polarisability_Å3_per_formula_unit": 13.2, "electronic_permittivity_tensor": [[3.52, 0.03, 0.05], [0.03, 3.36, 0.03], [0.05, 0.03, 3.64]], "born_charges_e": [{"site": "Tm1", "mean": 4.7, "tensor": [[4.38, 0.06, -0.04], [0.14, 4.52, 0.18], [-0.03, 0.05, 5.19]]}, {"site": "Tm2", "mean": 4.31, "tensor": [[4.46, 0.03, 0.02], [0.19, 4.18, 0.16], [0.15, 0.05, 4.28]]}, {"site": "W1", "mean": 4.67, "tensor": [[4.92, 0.11, 0.5], [0.01, 4.44, -0.02], [0.12, 0.18, 4.64]]}, {"site": "W2", "mean": 4.83, "tensor": [[4.78, 0.07, 0.24], [0.07, 4.93, -0.06], [0.74, 0.03, 4.78]]}, {"site": "O1", "mean": -2.21, "tensor": [[-2.38, 0.63, 0.63], [0.81, -2.77, -0.51], [0.66, -0.44, -1.5]]}, {"site": "O2", "mean": -1.92, "tensor": [[-1.07, -0.39, 0.28], [-0.55, -3.47, 0.78], [0.27, 0.63, -1.21]]}, {"site": "O3", "mean": -1.87, "tensor": [[-1.11, -0.03, -0.51], [-0.02, -0.86, -0.13], [-0.39, -0.1, -3.64]]}, {"site": "O4", "mean": -2.29, "tensor": [[-2.39, 0.74, 0.72], [0.96, -2.97, -0.65], [0.77, -0.61, -1.52]]}, {"site": "O5", "mean": -2.01, "tensor": [[-1.24, 0.01, 0.03], [-0.09, -0.96, -0.34], [-0.12, -0.44, -3.82]]}, {"site": "O6", "mean": -1.94, "tensor": [[-0.92, -0.48, 0.13], [-0.68, -3.69, 0.97], [0.12, 0.91, -1.2]]}, {"site": "O7", "mean": -1.91, "tensor": [[-3.54, -0.38, -0.97], [-0.5, -0.89, -0.1], [-1.18, -0.1, -1.32]]}, {"site": "O8", "mean": -2.04, "tensor": [[-3.87, -0.36, -1.18], [-0.37, -0.87, -0.2], [-1.28, -0.19, -1.38]]}, {"site": "Br1", "mean": -1.15, "tensor": [[-1.06, 0.02, -0.06], [0.06, -0.84, 0.01], [0, 0.09, -1.56]]}, {"site": "Br2", "mean": -1.16, "tensor": [[-0.97, -0.01, 0.21], [-0.03, -0.75, -0.07], [0.17, -0.06, -1.75]]}]}, "ground_state": {"method": "r²SCAN", "program": "our DFT code", "energy_above_hull_meV_per_atom": 0, "magnetic_order_without_4f_moments": "none"}, "notes_on_the_results": {"notes": ["The field's k-mesh was a little too coarse. So HSE06's response is corrected by two thirds of the change that r²SCAN shows from that mesh to a converged one, since HSE06's electronic permittivity changed by about that share in our tests. Uncorrected, the mean electronic permittivity is 3.48."]}, "run_times": {"this_property": ["Our DFT code, HSE06 single point (28 atoms, 6 k-points): 57 s on 16 vCPUs (AMD EPYC).", "Our DFT code, HSE06 DFPT permittivity and Born charges with their ground state (28 atoms, 6 k-points): 7.6 min on 16 vCPUs (AMD EPYC).", "Our DFT code, r²SCAN DFPT permittivity and Born charges with their ground state, 2 runs (28 atoms): 2.7 min (6 k-points) and 6.5 min (24 k-points, 288-point k-mesh for the field's response in a reduced basis) on 16 vCPUs.", "Together these used 4.7 vCPU-hours."]}}